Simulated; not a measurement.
{"formula": "Ca3MnFe2O8", "space_group": "P2_1", "property": "relaxed structure and formation energy", "method": {"name": "r²SCAN+U (U = 1.7 eV on Mn and 2.5 eV on Fe)", "program": "dft", "known_error": "On oxides and halides with a U in our tests, it missed measured formation enthalpies by 0.03 eV per atom and volumes by 1% on average. Its competing phases and elements may have used any of our builds. Put on one zero, their energies agreed within 0.13 meV per atom in nine of ten, but about one magnetic run in fifty ended in another state."}, "notes": ["A learned potential took the relaxation's first steps, and DFT finished it. No distortion of lower symmetry was looked for, except any that an order of spins or orbitals brings, so the crystal may be unstable against one.", "The hull is built from a list of measured and predicted phases of these elements, in the same method. Most of those were relaxed by a learned potential and then loosely by DFT, which in a few left the potential's cell as it was.", "The energies of the metals with a U, and of O₂, F₂ and Cl₂, each have a shift that is fitted to measured formation enthalpies.", "A label such as Ca1 counts that element's sites, in the structure's order.", "The formation energy is relative to fcc Ca, Mn's fitted energy, Fe's fitted energy and O₂'s fitted energy.", "Our list of phases has no other structure of this formula, so none was compared.", "Its gap is called direct or indirect in the zone of the magnetic cell, which is twice as large as the crystal's primitive cell and folds its bands.", "In our tests on oxides, the gap in r²SCAN with a U missed measured ones by 0.5 eV on average, and was about as often too wide as too narrow.", "r²SCAN+U can choose the wrong magnetic order, or give one to a crystal that really has none."], "structure": {"cell": {"a": 5.489, "b": 5.374, "c": 11.067, "beta": 90.14}, "sites": [["Ca", "2a", 0.2247, -0.0018, 0.1914], ["Ca", "2a", 0.2244, 0, 0.8079], ["Ca", "2a", 0.2355, 0.0407, 0.5001], ["Mn", "2a", 0.2595, 0.5189, 0.6691], ["Fe", "2a", 0.2594, 0.5187, 0.3328], ["Fe", "2a", 0.3166, 0.4618, 0.9985], ["O", "2a", 0.0031, 0.7857, 0.3516], ["O", "2a", 0.0208, 0.7766, 0.6473], ["O", "2a", 0.1792, 0.5439, 0.1452], ["O", "2a", 0.1818, 0.5413, 0.8486], ["O", "2a", 0.329, 0.5089, 0.5053], ["O", "2a", 0.3688, 0.1107, 0.0002], ["O", "2a", 0.4797, 0.2594, 0.6999], ["O", "2a", 0.4882, 0.2487, 0.301]], "relaxed_in": "r²SCAN+U (U = 1.7 eV on Mn and 2.5 eV on Fe)", "before_relaxation": {"source": "a guess, made by putting other elements into another crystal's structure, and relaxing or resizing it with learned potentials", "space_group": "P2_1", "cell": {"a": 5.462, "b": 5.384, "c": 11.108, "beta": 90.14}, "sites": [["Ca", "2a", 0.2235, 0, 0.192], ["Ca", "2a", 0.2264, 0.0036, 0.8073], ["Ca", "2a", 0.2417, 0.0348, 0.4996], ["Mn", "2a", 0.2587, 0.5185, 0.6683], ["Fe", "2a", 0.2564, 0.5182, 0.3342], ["Fe", "2a", 0.3185, 0.462, 0.9988], ["O", "2a", 0.0009, 0.7814, 0.3505], ["O", "2a", 0.0163, 0.7742, 0.6502], ["O", "2a", 0.1823, 0.5459, 0.1443], ["O", "2a", 0.1903, 0.5368, 0.8485], ["O", "2a", 0.3221, 0.5115, 0.505], ["O", "2a", 0.3624, 0.1068, 0.0005], ["O", "2a", 0.4866, 0.2621, 0.6944], ["O", "2a", 0.4898, 0.2541, 0.3049]]}}, "values": {"formation_energy_eV_per_atom": -2.492, "energy_above_hull_meV_per_atom": 0, "band_gap_eV": 2.07, "gap_is_direct": false, "least_direct_gap_eV": 2.11, "density_g_per_cm3": 4.22, "volume_Å3_per_atom": 11.66, "magnetic_order": "antiferromagnetic", "kind_of_order_is_decided_in_this_method": true, "net_moment_μB_per_formula_unit": 0.0, "dimensions_of_bonding": 3, "is_polar": true, "nearest_neighbours_Å": {"Fe–O": 1.85, "Mn–O": 1.85, "Ca–O": 2.29}, "neighbours": {"Ca1 and Ca2": "8 O at 2.29 to 2.99 Å [1 more O at 3.30 to 3.32 Å]", "Ca3": "9 O at 2.40 to 2.90 Å [3 more O at 3.10 to 3.11 Å]", "Mn": "6 O at 1.85 to 2.04 Å [MnO₆ octahedron, angles 86 to 93°]", "Fe1": "6 O at 1.95 to 2.13 Å [FeO₆ octahedron, angles 85 to 93°]", "Fe2": "4 O at 1.85 to 1.91 Å [FeO₄ tetrahedron, angles 105 to 124°]", "O1 and O2": "1 Mn at 1.92 Å, 1 Fe at 2.02 to 2.03 Å (Mn–O–Fe 165 to 166°) and 4 Ca at 2.42 to 2.69 Å", "O3": "2 Fe at 1.85 and 2.13 Å and 3 Ca (1 at 2.29, 1 at 2.51 and 1 at 2.99 Å)", "O4, O5, O7 and O8": "1 Fe at 1.86 to 1.96 Å, 1 Mn at 1.85 to 2.04 Å (Fe–O–Mn 140 to 158°) and 3 Ca (2 at 2.29 to 2.57 and 1 at 2.84 to 2.95 Å)", "O6": "2 Fe at 1.90 and 1.91 Å (124° apart) and 2 Ca at 2.34 and 2.35 Å"}, "shortest_distances_of_other_pairs_Å": {"Ca–Mn": 3.01, "Ca–Fe": 3.02, "Fe–Fe": 3.36, "Ca–Ca": 3.41, "Mn–Fe": 3.67}, "lowest_mixture_of_other_formulas": [{"formula": "Ca2Fe2O5", "space_group": "Pnma", "share_of_atoms": 0.643, "formation_energy_eV_per_atom": -2.452, "structure_is_from": "the Materials Project"}, {"formula": "Ca2Mn3O8", "space_group": "C2/m", "share_of_atoms": 0.232, "formation_energy_eV_per_atom": -2.432, "structure_is_from": "the Materials Project"}, {"formula": "Ca2MnO4", "space_group": "I4_1/acd", "share_of_atoms": 0.125, "formation_energy_eV_per_atom": -2.784, "structure_is_from": "the Materials Project"}], "energy_above_that_mixture_meV_per_atom": -3}, "notes_on_the_results": {"notes": ["Through its 8 O, Ca1 shares faces with 3 Ca, 1 Mn and 2 Fe, edges with 1 Mn and 1 Fe, and corners with 8 Ca and 3 Fe. Through its 8 O, Ca2 shares faces with 3 Ca, 2 Mn and 1 Fe, edges with 2 Fe, and corners with 8 Ca and 3 Fe. Through its 9 O, Ca3 shares faces with 2 Ca, 1 Mn and 1 Fe, edges with 4 Ca, 3 Mn and 3 Fe, and corners with 8 Ca. Through its 6 O, Mn shares faces with 4 Ca, edges with 4 Ca, and corners with 6 Fe. Through its 6 O, Fe1 shares faces with 4 Ca, edges with 4 Ca, and corners with 5 Mn and 1 Fe (Fe–O–Fe 139°). Through its 4 O, Fe2 shares edges with 2 Ca, and corners with 6 Ca, 1 Mn and 3 Fe (Fe–O–Fe 124 to 139°).", "The relaxed crystal is itself among the listed phases, one built by analogy with a form of Ca₃Fe₂TiO₈.", "Occupations of the d shells' natural orbitals, out of 1 for each spin, with U = 2.5 eV on Fe and 1.7 eV on Mn: Mn, majority 0.99 × 3, 0.50, 0.49 and minority 0.32, 0.30, 0.14 × 3; Fe1, majority 1.00 × 3, 0.98, 0.97 and minority 0.26, 0.25, 0.13, 0.12, 0.11; Fe2, majority 1.00 × 2, 0.99 × 3 and minority 0.25, 0.21 × 2, 0.14, 0.12."]}, "run_times": {"relaxation_and_ground_state": ["The learned potential PET-OMat, first guess at the structure, which DFT may not use (28 atoms): 15 s on 4 vCPUs (AMD EPYC).", "r²SCAN+U single point, 44 runs (spin-polarised): from 9 s (28 atoms, 18 k-points, light settings) to 88 s (56 atoms, 72 k-points) on 16 vCPUs (AMD EPYC), summing to 13 min.", "r²SCAN+U single point, 8 runs (28 atoms, light settings): from 21 s (18 k-points) to 32 s (24 k-points, spin-polarised) on 4 vCPUs (AMD EPYC), summing to 3.6 min.", "r²SCAN+U relaxation, 5 runs (spin-polarised): from 29 s (28 atoms, 32 k-points, 6 steps) to 74 s (56 atoms, 18 k-points, 6 steps) on 16 vCPUs (AMD EPYC), summing to 3.8 min.", "r²SCAN+U single point with band energies, 2 runs (56 atoms, 72 k-points, spin-polarised): 2.5 min (bands at 45 k-points) and 2.6 min (bands at 20 k-points) on 16 vCPUs (AMD EPYC).", "Together these used 6.0 vCPU-hours."]}}